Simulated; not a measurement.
{"formula": "RbSrPuBr6", "space_group": "P-31c", "property": "refractive index and optical absorption", "method": {"name": "r²SCAN+rVV10 by independent particles, moved to HSE06's gap, without excitons, local fields, phonons or spin–orbit coupling", "program": "dft", "known_error": "We have no test on magnets, and in our tests on 54 other crystals with direct gaps over 1.2 eV, it missed the refractive index measured below the gap by 3% on average."}, "notes": ["Spin–orbit coupling, which is left out, splits a partly filled f shell, and may change the gap and this spectrum markedly.", "The onsets share the error of HSE06's gap. We have no test on such magnets, and in our tests on four magnetic dioxides of actinides HSE06 missed the measured gap by 0.3 eV on average.", "The remaining notes are on the crystal's structure and ground state.", "A partly filled 5f shell has several states in r²SCAN, and a calculation can end in one that is up to 0.1 eV per atom above the lowest, with another gap and another ranking of the magnetic orders.", "r²SCAN puts the filled 5f levels of plutonium too high and the empty ones too low, so the real gap may be much wider than r²SCAN's, as it was by 1.5 to 2 eV in our tests of three dioxides.", "With spin–orbit coupling a gap in r²SCAN+rVV10 is usually too narrow, so it needn't be nearer the real one than the gap without.", "r²SCAN+rVV10 can choose the wrong magnetic order, or give one to a crystal that really has none."], "caution": "Some of these results are doubtful; see the notes after them.", "structure": {"cell": {"a": 7.75, "c": 13.749}, "sites": [["Rb", "2b", 0, 0, 0], ["Sr", "2c", "1/3", "2/3", 0.25], ["Pu", "2d", "2/3", "1/3", 0.25], ["Br", "12i", 0.0154, 0.3784, 0.6298]], "relaxed_in": "r²SCAN+rVV10", "starting_structure": "a calculated one from the Alexandria database"}, "values": {"refractive_index_at_long_wavelengths": 1.64, "electronic_permittivity": 2.7, "refractive_index_at_589_nm": 1.66, "refractive_index_at_589_nm_by_polarisation": {"across c": 1.67, "along c": 1.65}, "birefringence_at_long_wavelengths": 0.018, "birefringence_at_589_nm": 0.02, "abbe_number": 45, "onset_of_direct_absorption_at_1_per_μm_eV": 5.45, "onset_above_band_gap_eV": 1.91, "onset_of_direct_absorption_at_10_per_μm_eV": 6.12, "direct_absorption_at_589_nm_per_μm": 0, "efficiency_of_an_ideal_solar_cell_0.5_μm_thick_by_direct_absorption_percent": 0.1}, "ground_state": {"method": "r²SCAN+rVV10", "program": "dft", "energy_above_hull_meV_per_atom": 55, "magnetic_order": "ferromagnetic", "kind_of_order_is_decided_in_this_method": false}, "notes_on_the_results": {"notes": ["Every transition is moved up by 2.46 eV, which makes the least direct gap 3.57 eV, as in HSE06. The band gap in HSE06 is 3.54 eV, and without phonons nothing is absorbed between the two.", "The transition across r²SCAN+rVV10's least direct gap, at M, is forbidden or nearly so: its Kane energy 2|p|²/m is under 0.01 eV. No transition at that point up to 3.0 eV higher has a mean Kane energy of 1 eV.", "Direct absorption that is under 1 per μm, but can still matter in a thick piece, begins at the least direct gap of 3.57 eV.", "Some polarisation reaches 1 per μm at 3.84 eV, but from 3.88 to 5.44 eV none does, and only at 5.49 eV do they all. In between, the strongest absorption falls back to 0.00 per μm, at 4.67 eV.", "Up to 11 eV, the mean ε₂, smoothed by 0.1 eV, has 5 peaks, of which the lowest in energy and the most prominent are 0.93 at 6.3 eV, 0.93 at 6.9 eV, 0.81 at 7.5 eV and 3.2 at 9.1 eV.", "The shift exceeds the gap that it corrects, so the strength of the absorption near the edge is uncertain. Where that absorption is strong, the index is uncertain too, even at long wavelengths. In a magnet one shift for all transitions is crude, and those within an ion's own shell, which colour many such crystals, are missing. Its magnetic order, with its orbitals, has less symmetry than the given structure, and so adds to any difference between polarisations. Domains, or warmth, would average that part out. With Pu, spin–orbit coupling could lower the edge by anything from almost nothing to about 1.2 eV, and no value from this spectrum is corrected for that. If p, d or f levels of Pu form a band edge, spin–orbit coupling mixes them, which can brighten a weak or forbidden transition, though not one that parity forbids, and can shrink the spread between polarisations. r²SCAN+rVV10 misplaces the f levels of Pu, so the transitions from or to them are unreliable.", "The order of its spins splits polarisations that the given structure makes alike, so the spread of the onsets is unsure, and the birefringence may owe something to that order.", "A weaker band lies below the main absorption, and the onset at 1 per μm may be either's.", "The remaining notes are on the crystal's structure and ground state.", "The ground state's moments on plutonium are the spins alone, without the orbital moments that spin–orbit coupling brings. The real moments on plutonium, and their order, may be quite different, or they may vanish.", "The magnetic order is undecided, since the lowest states are too close to rank with confidence.", "A distortion to a lower symmetry strains the crystal by up to 0.2% and shifts atoms by up to 0.02 Å, which is averaged out in the structure that is given."]}, "run_times": {"this_property": ["HSE06 single point with band energies, 2 runs (18 atoms, 12 k-points, bands at 6 k-points, spin-polarised): 12 to 14 min each on 32 vCPUs (Intel Xeon).", "PBEsol+U single point, 2 runs (18 atoms, 4 k-points, spin-polarised): 27 s to 1.9 min each on 4 vCPUs (Intel Xeon).", "PBEsol+U search for the lowest filling of the orbitals (18 atoms, 4 k-points, spin-polarised, light settings): 2.7 min on 4 vCPUs (Intel Xeon).", "r²SCAN+rVV10 single point with independent-particle optics, 2 runs (18 atoms, 60 k-points, spin-polarised): 6.2 min (1 k-point for the optics, 66 empty bands) and 52 min (153 empty bands, k·p interpolation between the k-points) on 16 vCPUs (Intel Xeon).", "Together these used 29 vCPU-hours."]}}